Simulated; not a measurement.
{"formula": "BaSrCuO3", "space_group": "C2/m", "property": "orbital make-up of the electronic states", "method": {"name": "r²SCAN+U (U = 3 eV on Cu), with Löwdin's projections of the states", "program": "our DFT code", "known_error": "In our tests on eleven compounds of Cr to Ni, VASP's U, which acts on other orbitals than our DFT code's, gave the d states 1 to 9 points more of the valence edge, in one made the lowest empty state another band's, and moved the d states' centre up by up to 0.4 eV and the anion's p down by up to 0.6 in the five where those were compared, while another choice of orbitals often changes a share by 10 to 60% of itself."}, "notes": ["Our DFT code projects the states on free atoms' orbitals, made orthogonal by Löwdin's method, and our own script averages over energy, so counts and shares are approximate.", "A shell's centre is the mean energy of the middle 80% of its filled states, over all its element's atoms, and its marks are the means around their 10% and 90% points. Its count includes its share of the bonds, so a formally empty shell has one too.", "What a shell has below the lowest energy that is counted, as in the 2s bands of N, O and F, is left out, so its count can be short.", "Energies are from the valence-band top, and states are counted down to −12 eV, or −17 for Ba 5p. A shell may have gaps between its marks, so its centre is a mean and needn't be a level. Weight in a distant band can pull a mark far out, and the centre too.", "The U lowers the filled states of the shell that it acts on and raises the empty ones, so these figures depend on its size.", "The shares of the highest filled and the lowest empty state are means over any states that are degenerate with them. Those within 0.3 eV can differ, since a flatter band nearby can outweigh that state.", "The rest of the states lies in shells that aren't named, such as most elements' outer s, or in no orbital, as between the atoms. Most metals' empty p shells aren't projected on, so their neighbours' counts and shares take in part of that weight.", "The empty d shells of Ba and Sr are projected on for the shares, and not for the counts.", "The d shells of Ba and Sr are wide enough to take in part of the neighbours' states, so their weight in the filled states can be too high.", "These states are calculated without spin–orbit coupling, which would split Ba 5p.", "The remaining notes are on the crystal's structure and ground state.", "In our tests on ten oxides and oxychlorides of divalent Cu, the gap in r²SCAN with a U missed measured ones by 0.4 eV on average, and was from 1.0 too narrow to 0.4 too wide.", "r²SCAN+U can choose the wrong magnetic order, or give one to a crystal that really has none."], "caution": "The crystal's structure or ground state is in some doubt; see the notes after the results.", "values": {"filled_shells": {"Ba 5p": {"electrons_per_atom": 5.8, "centre_eV": -11.3, "lower_mark_eV": -11.7, "upper_mark_eV": -10.2}, "Cu 3d": {"electrons_per_atom": 9.3, "centre_eV": -3.9, "lower_mark_eV": -5.0, "upper_mark_eV": -1.7}, "O 2p": {"electrons_per_atom": 5.3, "centre_eV": -1.98, "lower_mark_eV": -4.4, "upper_mark_eV": -0.8}}, "shares_within_0.3_eV_of_the_valence_band_top_percent": {"O 2p": 69, "Cu 3d": 22, "Ba 5d": 2, "Sr 4d": 2, "the rest": 6}, "shares_within_0.3_eV_of_the_conduction_band_bottom_percent": {"Cu 3d": 49, "O 2p": 40, "Ba 5d": 3, "Sr 4d": 2, "the rest": 7}, "shares_of_the_highest_filled_state_percent": {"O 2p": 71, "Cu 3d": 21, "Ba 5d": 2, "Sr 4d": 2, "the rest": 5}, "shares_of_the_lowest_empty_state_percent": {"Cu 3d": 54, "O 2p": 37, "Ba 5d": 2, "Sr 4d": 1, "the rest": 6}}, "structure": {"cell": {"a": 13.382, "b": 3.998, "c": 7.332, "beta": 105.71}, "sites": [["Ba", "4i", 0.1455, 0, 0.0753], ["Sr", "4i", 0.1472, 0, 0.5709], ["Cu", "4i", 0.4992, 0, 0.7307], ["O", "4i", 0.0002, 0, 0.2688], ["O", "4i", 0.3468, 0, 0.6606], ["O", "4i", 0.3494, 0, 0.1898]], "relaxed_in": "r²SCAN+U (U = 3 eV on Cu)", "starting_structure": "a calculated one from the Alexandria database"}, "ground_state": {"method": "r²SCAN+U", "program": "our DFT code", "energy_above_hull_meV_per_atom": 7, "magnetic_order": "antiferromagnetic"}, "notes_on_the_results": {"notes": ["The highest energy at which Ba 5p holds most of the states is −10.89 eV, and the next band begins 4.95 eV above that.", "The remaining notes are on the crystal's structure and ground state.", "The electrons with a U may settle in several states, and this is the lowest that a search found in this cell."]}, "run_times": {"this_property": ["Our DFT code, r²SCAN+U single point with density of states, 2 runs (24 atoms, 4×4×4 k-mesh, 576-point k-mesh for the density of states, spin-polarised): 4.0 min each on 16 vCPUs (AMD EPYC).", "Of these, the runs added for the analysis of the shells (methods run: r²SCAN+U) used 65 vCPU-minutes.", "Of these, the runs added for the analysis of the band edges (methods run: r²SCAN+U) used 64 vCPU-minutes.", "A calculation may also rest on runs that weren't added for it."]}}